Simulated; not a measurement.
{"formula": "Ca2MgNpO6", "space_group": "P2_1/c", "property": "magnetic ground state among collinear orders", "method": {"name": "r²SCAN", "program": "dft", "known_error": "On compounds of Ce, Yb and the actinides in our tests, it told rightly whether a magnet has a net moment or is an antiferromagnet in 29 of 41, and gave moments to 30 of 43 that have no magnetic order."}, "notes": ["The moments are spins alone, and a site's is that within a sphere whose radius is about 0.4 of its atom's shortest bond.", "A label such as O1 counts that element's sites, in the structure's order.", "The values with spin–orbit coupling rest on a further run, with no atom moved and the spins started along c. All the others leave it out. A small change in an actinide's spin doesn't show that the coupling matters little.", "A partly filled 5f shell has several states in r²SCAN, and a calculation can end in one that is up to 0.1 eV per atom above the lowest, with another gap and another ranking of the magnetic orders.", "The moments on neptunium are the spins alone, without the orbital moment, which opposes the spin and is usually as large or larger. The real moments on neptunium, and their order, may be quite different, or they may vanish.", "r²SCAN puts the filled 5f levels of neptunium too high and the empty ones too low, so the real gap may be much wider than r²SCAN's, as it was by 1.5 to 2 eV in our tests of three dioxides.", "With spin–orbit coupling a gap in r²SCAN is usually too narrow, so it needn't be nearer the real one than the gap without."], "caution": "Some of these results are doubtful; see the notes after them.", "values": {"magnetic_order": "ferromagnetic", "kind_of_order_is_decided_in_this_method": false, "net_moment_μB_per_formula_unit": 1.0, "magnetisation_T": 0.092, "site_moments_μB": {"Np": 1.0, "O1": -0.04, "O2": -0.04, "O3": -0.04}, "with_spin_orbit": {"sizes_of_spin_moments_μB": {"Np": 0.94}, "net_spin_moment_μB_per_formula_unit": 0.95}, "without_it_on_the_same_k_points": {"sizes_of_spin_moments_μB": {"Np": 1.0}, "net_spin_moment_μB_per_formula_unit": 1.0}, "list_of_orders": [{"order": "parallel spins", "energy_meV_per_magnetic_atom": 0}, {"order": "spins opposed in none of the Np–Np pairs at 5.55 Å, half at 5.61 Å and all at 5.73 Å", "energy_meV_per_magnetic_atom": 0.1}, {"order": "spins opposed in all of the Np–Np pairs at 5.55 Å, none at 5.61 Å and none at 5.73 Å", "energy_meV_per_magnetic_atom": 0.1}, {"order": "spins opposed in all of the Np–Np pairs at 5.55 Å, half at 5.61 Å and all at 5.73 Å", "energy_meV_per_magnetic_atom": 0.1}]}, "structure": {"cell": {"a": 5.55, "b": 5.728, "c": 9.648, "beta": 124.47}, "sites": [["Ca", "4e", 0.2313, 0.0543, 0.7471], ["Mg", "2a", 0, 0, 0], ["Np", "2d", 0.5, 0, 0.5], ["O", "4e", 0.1488, 0.1981, 0.4475], ["O", "4e", 0.2437, 0.7056, 0.4406], ["O", "4e", 0.3597, 0.0406, 0.2527]], "relaxed_in": "r²SCAN", "starting_structure": "a calculated one from the Alexandria database"}, "ground_state": {"method": "r²SCAN", "program": "dft", "energy_above_hull_meV_per_atom": 11}, "notes_on_the_results": {"notes": ["By their coarse meshes of k-points, the list's energies can be several meV off.", "The lowest orders that were compared lie within 1 meV per magnetic atom of each other, so in this method the crystal would order only below about 10 K, if at all, unless other pairs of spins couple more strongly.", "The magnetic order is undecided, since the lowest states are too close to rank with confidence. One of them has opposed spins and no net moment, and the values are for another.", "This is the lowest state found from nine collinear starts. The list's distances and energies, per Np, are from rougher runs with fewer k-points, on the structure relaxed from parallel spins. With the full k-points, and relaxed only where that promised a gain, the best other state of short period (spins opposed in all of the pairs at 5.55 Å, none at 5.61 Å and none at 5.73 Å) lies 0.1 meV per Np higher. An order that turns over less often, as with two layers up and two down, or unevenly, as with one spin in four, lies closer to parallel spins, at +0.1 meV per Np with the full k-points, but isn't counted as the best other state. The list leaves out further states, from +0.2 up."]}}